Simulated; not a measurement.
{"formula": "BaPdPtIn5", "space_group": "Imm2", "property": "relaxed structure and formation energy", "method": {"name": "r²SCAN", "program": "dft", "known_error": "On alloys and other crystals with few anions or none in our tests, it missed measured formation enthalpies by 0.05 eV per atom and volumes by 1.5% on average. Its competing phases and elements may have used any of our builds. Put on one zero, their energies agreed within 0.13 meV per atom in nine of ten, but about one magnetic run in fifty ended in another state."}, "notes": ["A learned potential took the relaxation's first steps, and DFT finished it. No distortion of lower symmetry was looked for, except any that an order of spins or orbitals brings, so the crystal may be unstable against one.", "The values with spin–orbit coupling rest on a further run, with no atom moved. All the others leave it out.", "The hull is built from a list of measured and predicted phases of these elements, in the same method. Most of those were relaxed by a learned potential and then loosely by DFT, which in a few left the potential's cell as it was.", "In our tests the cohesive energies of 22 transition metals missed by 0.4 eV per atom on average, and a compound carries its elements' errors in proportion.", "The states at the Fermi level are averaged over about 0.1 eV.", "A label such as In1 counts that element's sites, in the structure's order.", "The formation energy is relative to bcc Ba, fcc Pd (ferromagnetic in r²SCAN, unlike the real metal; the moments lower that metal by about 10 meV per Pd atom), fcc Pt and tetragonal In.", "Our list of phases has no other structure of this formula, so none was compared."], "structure": {"cell": {"a": 4.481, "b": 7.949, "c": 10.988}, "sites": [["Ba", "2a", 0, 0, 0], ["Pd", "2b", 0, 0.5, 0.2342], ["Pt", "2b", 0, 0.5, 0.7594], ["In", "2b", 0, 0.5, 0.9981], ["In", "4d", 0, 0.1943, 0.3408], ["In", "4d", 0, 0.1933, 0.6517]], "relaxed_in": "r²SCAN", "before_relaxation": {"source": "a calculated one from the Open Quantum Materials Database", "space_group": "Imm2", "cell": {"a": 4.507, "b": 8.053, "c": 11.057}, "sites": [["Ba", "2a", 0, 0, 0], ["Pd", "2b", 0, 0.5, 0.237], ["Pt", "2b", 0, 0.5, 0.7587], ["In", "2b", 0, 0.5, 0.999], ["In", "4d", 0, 0.1945, 0.3433], ["In", "4d", 0, 0.1944, 0.6509]]}}, "values": {"formation_energy_eV_per_atom": -0.633, "energy_above_hull_meV_per_atom": 1, "cohesive_energy_eV_per_atom": 3.61, "band_gap_eV": 0.0, "states_at_fermi_level_per_eV_per_atom": 0.28, "unenhanced_sommerfeld_coefficient_mJ_per_K2_per_mol_of_atoms": 0.66, "density_g_per_cm3": 8.59, "volume_Å3_per_atom": 24.46, "magnetic_order": "none", "formation_energy_with_spin_orbit_eV_per_atom": -0.626, "band_gap_with_spin_orbit_eV": 0.0, "states_at_fermi_level_with_spin_orbit_per_eV_per_atom": 0.28, "dimensions_of_bonding": 3, "is_polar": true, "nearest_neighbours_Å": {"Pd–In": 2.59, "Pt–In": 2.62, "Ba–Pt": 3.63}, "neighbours": {"Ba": "2 Pt at 3.63 Å, 2 Pd at 3.68 Å, 14 In at 3.71 to 4.12 Å and 2 Ba at 4.48 Å", "Pd": "7 In (1 at 2.59, 2 at 2.70 and 4 at 2.86 Å) and 2 Ba at 3.68 Å", "Pt": "7 In (1 at 2.62, 2 at 2.71 and 4 at 2.86 Å) and 2 Ba at 3.63 Å", "In1": "1 Pd at 2.59 Å, 1 Pt at 2.62 Å (Pd–In–Pt 180°), 8 In (4 at 3.20 and 4 at 3.22 Å) and 2 Ba at 3.97 Å", "In2": "1 Pd at 2.70 Å, 2 Pt at 2.86 Å, 6 In at 3.09 to 3.42 Å and 3 Ba (2 at 3.74 and 1 at 4.05 Å)", "In3": "1 Pt at 2.71 Å, 2 Pd at 2.86 Å, 6 In at 3.07 to 3.42 Å and 3 Ba (2 at 3.71 and 1 at 4.12 Å)"}, "lowest_mixture_of_other_formulas": [{"formula": "BaPd2In5", "space_group": "Immm", "share_of_atoms": 0.5, "formation_energy_eV_per_atom": -0.594, "structure_is_from": "Alexandria"}, {"formula": "BaPt2In5", "space_group": "Immm", "share_of_atoms": 0.5, "formation_energy_eV_per_atom": -0.673, "structure_is_from": "Alexandria"}], "energy_above_that_mixture_meV_per_atom": 1}, "notes_on_the_results": {"notes": ["No moments survive from a start with parallel spins."]}, "run_times": {"relaxation_and_ground_state": ["The learned potential PET-MAD, first guess at the structure, which DFT may not use (8 atoms): 17 s on 4 vCPUs (AMD EPYC).", "r²SCAN single point, 4 runs (8 atoms): from 17 s (192 k-points, light settings) to 43 s (540 k-points) on 4 vCPUs (AMD EPYC), summing to 1.8 min.", "r²SCAN relaxation, 2 runs (8 atoms, 4 steps): 14 s (288 k-points) and 21 s (540 k-points) on 16 vCPUs.", "r²SCAN single point with band energies (8 atoms, 288 k-points, bands at 193 k-points): 20 s on 16 vCPUs (AMD EPYC).", "r²SCAN single point with density of states (8 atoms, 128 k-points, 1,024-point k-mesh for the density of states): 10 s on 16 vCPUs (AMD EPYC).", "r²SCAN+SOC single point with density of states (8 atoms, 128 k-points, 1,024-point k-mesh for the density of states): 50 s on 16 vCPUs (AMD EPYC).", "Together these used 39 vCPU-minutes."]}}